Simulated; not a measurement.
{"formula": "La2CuAu", "space_group": "Pmn2_1", "property": "electric field gradients and quadrupole couplings", "method": {"name": "r²SCAN", "program": "dft", "known_error": "These runs use's own PAW data, which differ from the ground state's."}, "notes": ["The gradients are for atoms at rest. Vzz is the tensor's principal value of largest size. A coupling is the size of eQVzz/h, for the isotope's tabulated quadrupole moment Q (Stone, IAEA, INDC(NDS)-0833, 2021). A site's number counts its element's sites in the structure's order.", "Spin–orbit coupling is left out, which can move the gradients at and beside Au. In our tests it moved some heavy elements' by next to nothing, and Bi's in Bi₂Se₃ by over half."], "caution": "Some of these results are doubtful; see the notes after them.", "structure": {"cell": {"a": 4.754, "b": 7.66, "c": 5.803}, "sites": [["La", "2a", 0, 0.0671, 0], ["La", "2a", 0, 0.5665, 0.2447], ["Cu", "2a", 0, 0.2139, 0.4989], ["Au", "2a", 0, 0.7132, 0.7463]], "relaxed_in": "r²SCAN", "starting_structure": "a calculated one from the Open Quantum Materials Database"}, "values": {"sites": {"La1": {"Vzz_1e21_V_per_m2": 11.9, "asymmetry": 0.17, "isotope": "139La", "quadrupole_coupling_size_MHz": 59.1, "highest_NQR_line_MHz": 12.6}, "La2": {"Vzz_1e21_V_per_m2": 8.03, "asymmetry": 0.16, "isotope": "139La", "quadrupole_coupling_size_MHz": 40.0, "highest_NQR_line_MHz": 8.55}, "Cu": {"Vzz_1e21_V_per_m2": -4.31, "asymmetry": 0.39, "isotope": "63Cu", "quadrupole_coupling_size_MHz": 22.9, "highest_NQR_line_MHz": 11.8}, "Au": {"Vzz_1e21_V_per_m2": -23.1, "asymmetry": 0.38, "Vzz_axis": "along a", "isotope": "197Au", "quadrupole_coupling_size_MHz": 305, "highest_NQR_line_MHz": 156}}}, "ground_state": {"method": "r²SCAN", "program": "dft", "energy_above_hull_meV_per_atom": 12, "magnetic_order": "none"}, "notes_on_the_results": {"notes": ["By Löwdin's projections in the DFT code, Au's d orbitals hold 9.55 electrons, and dxy + dx²−y² − (dxz + dyz)/2 − dz² is −0.01, with z along the axis of Vzz. These counts move charge from anions to cations, so they compare only between sites with like neighbours, and to about 0.03 electron. A positive imbalance makes Vzz more positive, but uneven p orbitals, which aren't counted, often outweigh it.", "The gradient at Au is less sure than the known error says. Those of linear gold(I) were 11 to 38% too small, and those of square-planar gold(III) up to 1.9 mm/s off, most of all where the measured one is near zero.", "At La1, La2 and Cu, a coarser mesh of k-points may change the gradient by up to a quarter, or by 0.04 × 10²¹ V/m² where it is small.", "The remaining notes are on the crystal's structure and ground state.", "Learned potentials relaxed some other structures of this formula and put them higher, and DFT didn't calculate them, so one may still be lower."]}, "run_times": {"this_property": ["r²SCAN single point with electric field gradients (8 atoms, 1,872 k-points): 86 s on 16 vCPUs (Intel Xeon).", "r²SCAN single point with electric field gradients on a coarser k-mesh as a check (8 atoms, 864 k-points): 1.9 min on 4 vCPUs (Intel Xeon).", "r²SCAN single point (8 atoms, 420 k-points): 71 s on 4 vCPUs (AMD EPYC).", "Together these used 35 vCPU-minutes."]}}